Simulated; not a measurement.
{"formula": "Ca2Cu2Ga", "space_group": "Immm", "property": "surface energy and work function", "of": {"face": "(1 0 1)", "terminations": ["Ca, with Ga at 0.75 Å beneath it as cut", "2 Cu, with Ca at 1.18 Å beneath it as cut"]}, "method": {"name": "r²SCAN on a slab", "program": "dft", "known_error": "In our r²SCAN tests, work functions were 0.2 eV too low on average and up to 0.7 (37 faces of 16 crystals), and five elements' mean surface energies within 21% of measurement; compounds' are untested."}, "notes": ["The surface stress is rough: in our test on one face of a metal, it went from 0.8 to 1.9 N/m with the mesh and the thickness.", "The cut breaks 22.6 Ca–Cu (3.05 to 3.06 Å), 7.5 Ca–Ca (3.57 Å), 7.5 Ca–Ga (3.47 Å) and 7.5 Cu–Ga (2.53 Å) bonds per nm², for the two new faces together.", "The slab's two sides differ, so its energy and stress are their means, and any pair of numbers is in the order of the terminations.", "The slab is bare and stoichiometric. A learned potential (PET-OMat) chose its cut and starting positions, from which r²SCAN relaxed it, with its middle held. A reconstruction may have been missed, and no other thickness was tried."], "structure": {"cell": {"a": 4.264, "b": 5.358, "c": 8.969}, "sites": [["Ca", "4i", 0, 0, 0.3058], ["Cu", "4g", 0, 0.2529, 0], ["Ga", "2b", 0, 0.5, 0.5]], "relaxed_in": "r²SCAN", "starting_structure": "a calculated one from the Materials Project", "slab": {"atoms": 20, "thickness_A": 15.4, "surface_cell": {"a": 5.36, "b": 5.64, "gamma": 118.4}}}, "values": {"mean_surface_energy_J_per_m2": 1.01, "work_function_eV": [2.79, 3.83], "mean_tensile_surface_stress_averaged_over_directions_N_per_m": 0.7, "outer_atoms_move_out_from_slab_middle_A": [{"Ca": 0.02}, {"Cu": -0.21}]}, "ground_state": {"method": "r²SCAN", "program": "dft", "energy_above_hull_meV_per_atom": 0, "magnetic_order": "none"}, "notes_on_the_results": {"notes": ["Another cut of this face gives 0.98 J/m²."]}, "run_times": {"this_property": ["The learned potential PET-OMat, first guess at the structure, which DFT may not use (5 atoms): 10 s on 4 vCPUs (AMD EPYC).", "The learned potential PET-OMat, screening and relaxations of candidate slabs, 3 runs (at most 112 atoms): from 21 s (1 face) to 76 s (13 faces) on 16 vCPUs (Intel Xeon), summing to 2.1 min.", "r²SCAN relaxation in a fixed cell, 4 runs (cell with vacuum): from 17 s (15 atoms, 63 k-points, 4 steps) to 60 s (40 atoms, 28 k-points, 5 steps) on 16 vCPUs (AMD EPYC), summing to 2.3 min.", "r²SCAN single point, 6 runs: from 22 s (15 atoms, 143 k-points, cell with vacuum) to 67 s (40 atoms, 66 k-points, cell with vacuum) on 16 vCPUs, summing to 3.8 min.", "r²SCAN single point, 2 runs (5 atoms): 37 s (2,057 k-points) and 69 s (2,145 k-points) on 4 vCPUs (AMD EPYC).", "Together these used 2.3 vCPU-hours.", "These runs were for 4 cuts of its faces together."]}}